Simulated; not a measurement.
{"formula": "Hf4SnPN2", "space_group": "P-6m2", "property": "relaxed structure and formation energy", "method": {"name": "r²SCAN", "program": "dft", "known_error": "On compounds other than oxides and halides in our tests, it missed measured formation enthalpies by 0.06 eV per atom and volumes by 1.6% on average. Its competing phases and elements may have used any of our builds. Put on one zero, their energies agreed within 0.13 meV per atom in nine of ten, but about one magnetic run in fifty ended in another state."}, "notes": ["A learned potential took the relaxation's first steps, and DFT finished it. No distortion of lower symmetry was looked for, except any that an order of spins or orbitals brings, so the crystal may be unstable against one.", "The values with spin–orbit coupling rest on a further run, with no atom moved. All the others leave it out.", "The hull is built from a list of measured and predicted phases of these elements, in the same method. Most of those were relaxed by a learned potential and then loosely by DFT, which in a few left the potential's cell as it was.", "In our tests the cohesive energies of 22 transition metals missed by 0.4 eV per atom on average, and a compound carries its elements' errors in proportion.", "The states at the Fermi level are averaged over about 0.1 eV.", "A label such as Hf1 counts that element's sites, in the structure's order.", "Our list of phases has no other structure of this formula, so none was compared."], "values": {"formation_energy_eV_per_atom": -1.321, "energy_above_hull_meV_per_atom": 111, "cohesive_energy_eV_per_atom": 6.53, "band_gap_eV": 0.0, "states_at_fermi_level_per_eV_per_atom": 0.27, "unenhanced_sommerfeld_coefficient_mJ_per_K2_per_mol_of_atoms": 0.63, "density_g_per_cm3": 11.84, "volume_Å3_per_atom": 15.63, "magnetic_order": "none", "formation_energy_with_spin_orbit_eV_per_atom": -1.32, "band_gap_with_spin_orbit_eV": 0.0, "states_at_fermi_level_with_spin_orbit_per_eV_per_atom": 0.26, "dimensions_of_bonding": 3, "is_polar": false, "nearest_neighbours_Å": {"Hf–N": 2.27, "Hf–P": 2.6, "Hf–Sn": 3.02}, "neighbours": {"Hf1": "3 N at 2.28 Å, 3 P at 2.60 Å and 10 Hf (3 at 3.10, 6 at 3.33 and 1 at 3.52 Å) [HfN₃P₃ octahedron, angles 79 to 94°]", "Hf2": "3 N at 2.27 Å, 3 Sn at 3.02 Å and 9 Hf (3 at 3.10 and 6 at 3.33 Å)", "Sn": "6 Hf at 3.02 Å and 6 Sn at 3.33 Å [anticuboctahedron]", "P": "6 Hf at 2.60 Å", "N": "6 Hf (3 at 2.27 and 3 at 2.28 Å)"}, "lowest_mixture_of_other_formulas": [{"formula": "HfN", "space_group": "P6_3/mmc", "share_of_atoms": 0.5, "formation_energy_eV_per_atom": -1.918, "structure_is_from": "OQMD"}, {"formula": "Hf5Sn3P", "space_group": "P6_3/mcm", "share_of_atoms": 0.281, "formation_energy_eV_per_atom": -0.726, "structure_is_by_analogy": true}, {"formula": "HfP", "space_group": "P6_3/mmc", "share_of_atoms": 0.188, "formation_energy_eV_per_atom": -1.437, "structure_is_from": "the Materials Project"}, {"formula": "Sn", "share_of_atoms": 0.031}], "energy_above_that_mixture_meV_per_atom": 111}, "structure": {"cell": {"a": 3.326, "c": 13.05}, "sites": [["Hf", "2g", 0, 0, 0.3652], ["Hf", "2h", "1/3", "2/3", 0.1786], ["Sn", "1a", 0, 0, 0], ["P", "1d", "1/3", "2/3", 0.5], ["N", "2i", "2/3", "1/3", 0.2707]], "relaxed_in": "r²SCAN", "before_relaxation": {"source": "a calculated one from the Open Quantum Materials Database", "space_group": "P-6m2", "cell": {"a": 3.32, "c": 13.138}, "sites": [["Hf", "2g", 0, 0, 0.3651], ["Hf", "2h", "1/3", "2/3", 0.1791], ["Sn", "1a", 0, 0, 0], ["P", "1d", "1/3", "2/3", 0.5], ["N", "2i", "2/3", "1/3", 0.2702]]}}, "notes_on_the_results": {"notes": ["Through its 3 P and 3 N, Hf1 shares a face with 1 Hf, edges with 9 Hf, and corners with 9 Hf (Hf–N/P–Hf 137 to 179°). Through its 3 N, Hf2 shares edges with 3 Hf, and corners with 9 Hf (Hf–N–Hf 94 to 179°). That count leaves out Sn.", "The formation energy is relative to hcp Hf, grey Sn, black P (measured enthalpies usually start from red P or else from white P, which lies higher) and N₂ molecules.", "The HfN in the mixture lies 39 meV per atom below a measured form, which is in space group Fm-3m (COD 1539063).", "No lower state came from starting with parallel spins."]}, "run_times": {"relaxation_and_ground_state": ["The learned potential PET-MAD, first guess at the structure, which DFT may not use (8 atoms): 19 s on 4 vCPUs (Intel Xeon).", "r²SCAN single point, 5 runs (8 atoms): from 10 s (363 k-points, light settings) to 24 s (900 k-points) on 4 vCPUs, summing to 81 s.", "r²SCAN relaxation (8 atoms, 363 k-points, 5 steps): 20 s on 4 vCPUs (Intel Xeon).", "r²SCAN relaxation (8 atoms, 900 k-points, 5 steps): 15 s on 16 vCPUs (AMD EPYC).", "r²SCAN single point with band energies (8 atoms, 432 k-points, bands at 150 k-points): 30 s on 4 vCPUs (AMD EPYC).", "r²SCAN single point with density of states (8 atoms, 243 k-points, 1,944-point k-mesh for the density of states): 26 s on 4 vCPUs (Intel Xeon).", "r²SCAN+SOC single point with density of states (8 atoms, 243 k-points, 1,944-point k-mesh for the density of states): 25 s on 16 vCPUs (AMD EPYC).", "Together these used 22 vCPU-minutes."]}}